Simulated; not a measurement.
{"formula": "C32H24N2O14Rh2", "space_group": "P-1", "property": "magnetic ground state among collinear orders", "method": {"name": "r²SCAN+rVV10", "program": "dft", "known_error": "On insulators without a U in our tests, it told rightly whether a magnet has a net moment or is an antiferromagnet in 124 of 135, missed measured ordered moments by 0.4 μB on average, and gave an order to 9 of 22 that really have none. Its competing phases and elements may have used any of our builds. Put on one zero, their energies agreed within 0.13 meV per atom in nine of ten, but about one magnetic run in fifty ended in another state."}, "notes": ["The moments are spins alone, and a site's is that within a sphere whose radius is about 0.4 of its atom's shortest bond.", "A label such as O1 counts that element's sites, in the structure's order.", "Where the moments lie on non-metals, the gap in r²SCAN+rVV10 can be far narrower than a hybrid functional's."], "caution": "Some of these results are doubtful; see the notes after them.", "structure": {"cell": {"a": 9.475, "b": 10.157, "c": 10.212, "alpha": 76.36, "beta": 63.33, "gamma": 64.52}, "sites": [["N", "2i", 0.1464, 0.4873, 0.01], ["H", "2i", 0.0077, 0.0895, 0.8685], ["H", "2i", 0.0133, 0.3808, 0.8129], ["H", "2i", 0.0621, 0.6795, 0.7679], ["H", "2i", 0.1875, 0.8306, 0.8007], ["H", "2i", 0.2207, 0.0751, 0.6382], ["H", "2i", 0.2407, 0.2281, 0.4085], ["H", "2i", 0.2449, 0.2219, 0.1845], ["H", "2i", 0.2797, 0.3588, 0.831], ["H", "2i", 0.3932, 0.0583, 0.7705], ["H", "2i", 0.3885, 0.6573, 0.5643], ["H", "2i", 0.4218, 0.9636, 0.1186], ["H", "2i", 0.4117, 0.8066, 0.3309], ["Rh", "2i", 0.3764, 0.4897, 0.0053], ["C", "2i", 0.0081, 0.4343, 0.8962], ["C", "2i", 0.0168, 0.2089, 0.2005], ["C", "2i", 0.0547, 0.877, 0.8162], ["C", "2i", 0.0447, 0.9792, 0.1461], ["C", "2i", 0.154, 0.4217, 0.9064], ["C", "2i", 0.1885, 0.153, 0.1759], ["C", "2i", 0.216, 0.9211, 0.1249], ["C", "2i", 0.288, 1.0091, 0.1383], ["C", "2i", 0.3041, 0.1355, 0.5962], ["C", "2i", 0.3155, 0.2206, 0.4665], ["C", "2i", 0.3198, 0.7666, 0.0864], ["C", "2i", 0.4023, 0.1253, 0.6691], ["C", "2i", 0.4269, 0.295, 0.4081], ["C", "2i", 0.4451, 0.3798, 0.2655], ["C", "2i", 0.4745, 0.7154, 0.5184], ["C", "2i", 0.4874, 0.7996, 0.388], ["O", "2i", 0.0598, 1.0094, 0.498], ["O", "2i", 0.089, 0.6108, 0.489], ["O", "2i", 0.1927, 0.6672, 0.4229], ["O", "2i", 0.2436, 0.6952, 0.076], ["O", "2i", 0.3374, 0.4011, 0.2135], ["O", "2i", 0.4307, 0.5774, 0.7957], ["O", "2i", 0.4758, 0.7169, 0.0662]], "relaxed_in": "r²SCAN+rVV10", "starting_structure": "a measured one from the Crystallography Open Database"}, "values": {"magnetic_order": "ferromagnetic", "kind_of_order_is_decided_in_this_method": false, "net_moment_μB_per_formula_unit": 3.0, "magnetisation_T": 0.088, "site_moments_μB": {"O1": 0.57, "O2": 0.57, "O3": 0.57}}, "ground_state": {"method": "r²SCAN+rVV10", "program": "dft", "energy_above_hull_meV_per_atom": 377}, "notes_on_the_results": {"notes": ["The formula unit of a net moment is C16H12NO7Rh.", "The lowest orders that were compared lie within 1 meV per magnetic atom of each other, so in this method the crystal would order only below about 10 K, if at all, unless other pairs of spins couple more strongly.", "Its volume ends 5% smaller than in the measured structure from which it began. The calculation leaves out thermal and zero-point expansion.", "The magnetic order is undecided, since the lowest states are too close to rank with confidence. One of them has opposed spins and no net moment, and the values are for another.", "This is the lowest state found from 20 collinear starts. With the full k-points, and relaxed only where that promised a gain, the best other state, in which the share of pairs that are opposed is none of O2–O2 at 3.26 Å, all of O3–O3 at 6.05 Å and none at 8.47 Å, lies within 0.1 meV per magnetic atom of it. The atoms that count as magnetic here are 3/7 of the O."]}}